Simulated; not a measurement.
{"formula": "LiInPaCl6", "space_group": "P-31c", "property": "orbital make-up of the electronic states", "method": {"name": "r²SCAN+rVV10, with Löwdin's projections of the states", "program": "our DFT code", "known_error": "In our tests on 61 crystals, our DFT code and VASP agreed within 0.05 eV on a centre and 1 point on a share nine times in ten, but another choice of orbitals often changes a share by 10 to 60% of itself, and typically moves a centre by 0.1 eV, or by 0.3 for an early metal's d and 0.7 for a metal's p."}, "notes": ["Our DFT code projects the states on free atoms' orbitals, made orthogonal by Löwdin's method, and our own script averages over energy, so counts and shares are approximate.", "A shell's centre is the mean energy of the middle 80% of its filled states, over all its element's atoms, and its marks are the means around their 10% and 90% points. Its count includes its share of the bonds, so a formally empty shell has one too.", "Energies are from the valence-band top, and states are counted down to −12 eV, or −17 for In 5s, In 5p, Pa 6d and Cl 3p. A shell may have gaps between its marks, so its centre is a mean and needn't be a level. Weight in a distant band can pull a mark far out, and the centre too.", "In reality the 5f states of Pa are much changed by spin–orbit coupling and by correlation, which are left out, so their figures are only a rough guide.", "The shares of the highest filled and the lowest empty state are means over any states that are degenerate with them. Those within 0.3 eV can differ, since a flatter band nearby can outweigh that state.", "The rest of the states lies in shells that aren't named, such as most elements' outer s, or in no orbital, as between the atoms. Most metals' empty p shells aren't projected on, so their neighbours' counts and shares take in part of that weight.", "The d shell of Pa is wide enough to take in part of the neighbours' states, so its weight in the filled states can be too high.", "These states are calculated without spin–orbit coupling, which would split In 5p.", "The remaining notes are on the crystal's structure and ground state.", "Few compounds of Pa have been made, so a missing competing phase is likelier than usual.", "A partly filled 5f shell has several states in r²SCAN, and a calculation can end in one that is up to 0.1 eV per atom above the lowest, with another gap and another ranking of the magnetic orders.", "r²SCAN puts the filled 5f levels of protactinium too high and the empty ones too low, so the real gap may be much wider than r²SCAN's, as it was by 1.5 to 2 eV in our tests of three dioxides.", "With spin–orbit coupling a gap in r²SCAN+rVV10 is usually too narrow, so it needn't be nearer the real one than the gap without.", "r²SCAN+rVV10 can choose the wrong magnetic order, or give one to a crystal that really has none."], "caution": "The crystal's structure or ground state is in some doubt; see the notes after the results.", "structure": {"cell": {"a": 6.752, "c": 13.514}, "sites": [["Li", "2c", "1/3", "2/3", 0.25], ["In", "2b", 0, 0, 0], ["Pa", "2d", "2/3", "1/3", 0.25], ["Cl", "12i", 0.0085, 0.3727, 0.1389]], "relaxed_in": "r²SCAN+rVV10", "starting_structure": "a calculated one from the Alexandria database"}, "values": {"filled_shells": {"In 5s": {"electrons_per_atom": 1.9, "centre_eV": -3.11, "lower_mark_eV": -5.9, "upper_mark_eV": -1.6}, "In 5p": {"electrons_per_atom": 0.7, "centre_eV": null, "lower_mark_eV": null, "upper_mark_eV": -3.8}, "Pa 6d": {"electrons_per_atom": 2.1, "centre_eV": null, "lower_mark_eV": null, "upper_mark_eV": -3.9}, "Pa 5f": {"electrons_per_atom": 1.8, "centre_eV": -1.56, "lower_mark_eV": -4.2, "upper_mark_eV": 0.0}, "Cl 3p": {"electrons_per_atom": 5.4, "centre_eV": -4.16, "lower_mark_eV": -5.3, "upper_mark_eV": -3.4}}, "shares_within_0.3_eV_of_the_valence_band_top_percent": {"Pa 5f": 99}, "shares_within_0.3_eV_of_the_conduction_band_bottom_percent": {"Pa 5f": 86, "Cl 3p": 9, "In 5p": 1, "Pa 6d": 1, "the rest": 3}, "shares_of_the_highest_filled_state_percent": {"Pa 5f": 98, "Cl 3p": 1, "In 5s": 1}, "shares_of_the_lowest_empty_state_percent": {"Pa 5f": 86, "Cl 3p": 7, "In 5p": 3, "Pa 6d": 1, "the rest": 3}, "other_spins_edge_below_the_valence_band_top_eV": 1.31, "other_spins_edge_above_the_conduction_band_bottom_eV": 0.34, "top_and_bottom_have_opposite_spins": false}, "ground_state": {"method": "r²SCAN+rVV10", "program": "our DFT code", "energy_above_hull_meV_per_atom": 22, "magnetic_order": "ferromagnetic", "kind_of_order_is_decided_in_this_method": false}, "notes_on_the_results": {"notes": ["Part of In 5p lies far down, among the s bands, which pull its lower mark down to −16.2 eV, and can pull its centre too, which comes out at −6.60 eV, so neither is given as a value.", "Part of Pa 6d lies far down, among the s bands, which pull its lower mark down to −16.4 eV, and can pull its centre too, which comes out at −6.99 eV, so neither is given as a value.", "The remaining notes are on the crystal's structure and ground state.", "The ground state's moments on protactinium are the spins alone, without the orbital moments that spin–orbit coupling brings. The real moments on protactinium, and their order, may be quite different, or they may vanish.", "The magnetic order is undecided, since the lowest states are too close to rank with confidence."]}, "run_times": {"this_property": ["Our DFT code, r²SCAN+rVV10 single point with density of states (18 atoms, 75 k-points, 400-point k-mesh for the density of states, spin-polarised): 53 s on 16 vCPUs (AMD EPYC)."]}}